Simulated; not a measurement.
{"series": "On surfaces of HfF₄, SiCl₄ hands one Cl to a metal atom, and leaves with one of the surface's halogen atoms", "what_changes": "the face or the site", "about": "These values are gathered from the members' own records, and the series may have further members that aren't given here. A pair of members is compared in the methods that have both. The methods disagree on it if two put it in opposite orders, each by more than any stated margin, and it's otherwise too close to tell if one is within that margin. Signs are counted likewise. A percentage is null where the mean size is within the margin. Agreement between methods doesn't show that they're right.", "quantities": [{"quantity": "the barrier from the lowest earlier minimum on the surface to the saddle, in eV", "methods_and_checks": ["A model of a step in thermal atomic layer etching. Materials and reagents are varied systematically, so this pair needn't be a known or workable etch. A star marks what is bound to the surface. Each gas is the one written molecule, though some would condense or form dimers, as those of Al and Ga do strongly. Plane-wave PAW DFT on slabs in the DFT code, with no zero-point terms. A learned potential proposed the structures, r²SCAN+rVV10 converged them, and any other method is a single point on those. This sort missed our check against the temperatures at which chlorosilanes begin to exchange Cl for F on fluoride powders, which tests only an order. Over 14 cases, the path's highest point over the free reagent in r²SCAN+rVV10 put 16 of 22 like pairs (73%) in the measured order, where the mark was 75% and chance gives 50%. No other reagent or sort of surface was tested. Si(CH₃)₄, which doesn't react, lay above SiCl₄ on 5 of the 5 fluorides that have both values, where the mark was 5 of 6. No single step's measured barrier was found. RPBE has no dispersion term, so can put a state that dispersion binds, as it does a large adsorbed molecule, far too high. The methods' agreement is therefore also counted without it. A search with twice the effort and another seed led DFT to a highest saddle or a product over 0.1 eV lower in 8 of 28 repeated cases (by up to 1.19 eV), and to another sort of outcome in 3. On bare oxides alone, it found a lower one in 4 of 7. "], "members": [{"member": "HfF₄(100)", "note": "F* + SiCl₄ → Cl* + SiFCl₃. Si goes to a terminal F of the same Hf atom.", "r²SCAN+rVV10": 0.85, "HSE06-D3(BJ)": 0.83, "rev-vdW-DF2": 0.8, "RPBE": 0.8, "ωB97M-V": 0.86}, {"member": "HfF₄(100) with one added HfF₄ unit", "note": "F* + SiCl₄ → Cl* + SiFCl₃. Si goes to a terminal F of the same Hf atom. Its starting surface lies 0.1 eV above its lowest form. Its own record lists a doubt.", "r²SCAN+rVV10": 0.67, "HSE06-D3(BJ)": 0.67, "rev-vdW-DF2": 0.62, "RPBE": 0.37, "ωB97M-V": 0.72}, {"member": "amorphous HfF₄", "note": "F* + SiCl₄ → Cl* + SiFCl₃. Si goes to a terminal F of the same Hf atom. Its own record lists a doubt.", "r²SCAN+rVV10": 0.61, "HSE06-D3(BJ)": 0.72, "rev-vdW-DF2": 0.71, "RPBE": 1.03, "ωB97M-V": 0.66}], "agreement": {"margin": 0.03, "all methods but RPBE": {"on_each_member's_sign": {"agree": 3, "disagree": 0}, "on_each_pair's_order": {"agree": 2, "disagree": 1}}, "all methods": {"on_each_member's_sign": {"agree": 3, "disagree": 0}, "on_each_pair's_order": {"agree": 1, "disagree": 2}}, "HSE06-D3(BJ) against r²SCAN+rVV10": {"on_each_member's_sign": {"agree": 3, "disagree": 0}, "on_each_pair's_order": {"agree": 2, "disagree": 1}, "mean_difference": 0.03, "mean_absolute_difference_as_percent_of_the_mean_size": 6.1, "mean_absolute_difference_in_changes_between_members_as_percent_of_their_mean_size": 54.2}, "rev-vdW-DF2 against r²SCAN+rVV10": {"on_each_member's_sign": {"agree": 3, "disagree": 0}, "on_each_pair's_order": {"agree": 2, "disagree": 1}, "mean_difference": 0.0, "mean_absolute_difference_as_percent_of_the_mean_size": 9.4, "mean_absolute_difference_in_changes_between_members_as_percent_of_their_mean_size": 62.5}, "ωB97M-V against r²SCAN+rVV10": {"on_each_member's_sign": {"agree": 3, "disagree": 0}, "on_each_pair's_order": {"agree": 3, "disagree": 0}, "mean_difference": 0.0367, "mean_absolute_difference_as_percent_of_the_mean_size": 5.2, "mean_absolute_difference_in_changes_between_members_as_percent_of_their_mean_size": 16.7}, "RPBE against r²SCAN+rVV10": {"on_each_member's_sign": {"agree": 3, "disagree": 0}, "on_each_pair's_order": {"agree": 1, "disagree": 2}, "mean_difference": 0.0233, "mean_absolute_difference_as_percent_of_the_mean_size": 36.2, "mean_absolute_difference_in_changes_between_members_as_percent_of_their_mean_size": 300.0}}}, {"quantity": "the largest rise on the whole way from the reactants to the products, any desorption included, in eV", "methods_and_checks": ["A model of a step in thermal atomic layer etching. Materials and reagents are varied systematically, so this pair needn't be a known or workable etch. A star marks what is bound to the surface. Each gas is the one written molecule, though some would condense or form dimers, as those of Al and Ga do strongly. Plane-wave PAW DFT on slabs in the DFT code, with no zero-point terms. A learned potential proposed the structures, r²SCAN+rVV10 converged them, and any other method is a single point on those. This sort missed our check against the temperatures at which chlorosilanes begin to exchange Cl for F on fluoride powders, which tests only an order. Over 14 cases, the path's highest point over the free reagent in r²SCAN+rVV10 put 16 of 22 like pairs (73%) in the measured order, where the mark was 75% and chance gives 50%. No other reagent or sort of surface was tested. Si(CH₃)₄, which doesn't react, lay above SiCl₄ on 5 of the 5 fluorides that have both values, where the mark was 5 of 6. No single step's measured barrier was found. RPBE has no dispersion term, so can put a state that dispersion binds, as it does a large adsorbed molecule, far too high. The methods' agreement is therefore also counted without it. A search with twice the effort and another seed led DFT to a highest saddle or a product over 0.1 eV lower in 8 of 28 repeated cases (by up to 1.19 eV), and to another sort of outcome in 3. On bare oxides alone, it found a lower one in 4 of 7. "], "members": [{"member": "HfF₄(100)", "note": "F* + SiCl₄ → Cl* + SiFCl₃. Si goes to a terminal F of the same Hf atom.", "r²SCAN+rVV10": 0.85, "HSE06-D3(BJ)": 0.83, "rev-vdW-DF2": 0.8, "RPBE": 1.44, "ωB97M-V": 0.86}, {"member": "HfF₄(100) with one added HfF₄ unit", "note": "F* + SiCl₄ → Cl* + SiFCl₃. Si goes to a terminal F of the same Hf atom. Its starting surface lies 0.1 eV above its lowest form. In r²SCAN+rVV10 it is the leaving molecule's desorption (with any later settling of the surface), after the exchange, from the most strongly bound state that was found, into which no path was calculated. Along the path alone it's 0.68 eV. Its own record lists a doubt.", "r²SCAN+rVV10": 0.82, "HSE06-D3(BJ)": 0.75, "rev-vdW-DF2": 0.62, "RPBE": 1.11, "ωB97M-V": 0.82}, {"member": "amorphous HfF₄", "note": "F* + SiCl₄ → Cl* + SiFCl₃. Si goes to a terminal F of the same Hf atom. Its own record lists a doubt.", "r²SCAN+rVV10": 0.61, "HSE06-D3(BJ)": 0.72, "rev-vdW-DF2": 0.71, "RPBE": 1.35, "ωB97M-V": 0.66}], "agreement": {"margin": 0.03, "all methods but RPBE": {"on_each_member's_sign": {"agree": 3, "disagree": 0}, "on_each_pair's_order": {"agree": 1, "disagree": 1, "too_close_to_tell": 1}}, "all methods": {"on_each_member's_sign": {"agree": 3, "disagree": 0}, "on_each_pair's_order": {"agree": 1, "disagree": 1, "too_close_to_tell": 1}}, "HSE06-D3(BJ) against r²SCAN+rVV10": {"on_each_member's_sign": {"agree": 3, "disagree": 0}, "on_each_pair's_order": {"agree": 1, "disagree": 0, "too_close_to_tell": 2}, "mean_difference": 0.00667, "mean_absolute_difference_as_percent_of_the_mean_size": 8.8, "mean_absolute_difference_in_changes_between_members_as_percent_of_their_mean_size": 75.0}, "rev-vdW-DF2 against r²SCAN+rVV10": {"on_each_member's_sign": {"agree": 3, "disagree": 0}, "on_each_pair's_order": {"agree": 1, "disagree": 1, "too_close_to_tell": 1}, "mean_difference": -0.05, "mean_absolute_difference_as_percent_of_the_mean_size": 15.4, "mean_absolute_difference_in_changes_between_members_as_percent_of_their_mean_size": 125.0}, "ωB97M-V against r²SCAN+rVV10": {"on_each_member's_sign": {"agree": 3, "disagree": 0}, "on_each_pair's_order": {"agree": 2, "disagree": 0, "too_close_to_tell": 1}, "mean_difference": 0.02, "mean_absolute_difference_as_percent_of_the_mean_size": 2.6, "mean_absolute_difference_in_changes_between_members_as_percent_of_their_mean_size": 20.8}, "RPBE against r²SCAN+rVV10": {"on_each_member's_sign": {"agree": 3, "disagree": 0}, "on_each_pair's_order": {"agree": 1, "disagree": 1, "too_close_to_tell": 1}, "mean_difference": 0.54, "mean_absolute_difference_as_percent_of_the_mean_size": 71.1, "mean_absolute_difference_in_changes_between_members_as_percent_of_their_mean_size": 187.5}}}, {"quantity": "the saddle's energy from the gas, in eV", "methods_and_checks": ["A model of a step in thermal atomic layer etching. Materials and reagents are varied systematically, so this pair needn't be a known or workable etch. A star marks what is bound to the surface. Each gas is the one written molecule, though some would condense or form dimers, as those of Al and Ga do strongly. Plane-wave PAW DFT on slabs in the DFT code, with no zero-point terms. A learned potential proposed the structures, r²SCAN+rVV10 converged them, and any other method is a single point on those. This sort missed our check against the temperatures at which chlorosilanes begin to exchange Cl for F on fluoride powders, which tests only an order. Over 14 cases, the path's highest point over the free reagent in r²SCAN+rVV10 put 16 of 22 like pairs (73%) in the measured order, where the mark was 75% and chance gives 50%. No other reagent or sort of surface was tested. Si(CH₃)₄, which doesn't react, lay above SiCl₄ on 5 of the 5 fluorides that have both values, where the mark was 5 of 6. No single step's measured barrier was found. RPBE has no dispersion term, so can put a state that dispersion binds, as it does a large adsorbed molecule, far too high. The methods' agreement is therefore also counted without it. A search with twice the effort and another seed led DFT to a highest saddle or a product over 0.1 eV lower in 8 of 28 repeated cases (by up to 1.19 eV), and to another sort of outcome in 3. On bare oxides alone, it found a lower one in 4 of 7. "], "members": [{"member": "HfF₄(100)", "note": "F* + SiCl₄ → Cl* + SiFCl₃. Si goes to a terminal F of the same Hf atom.", "r²SCAN+rVV10": 0.24, "HSE06-D3(BJ)": 0.27, "rev-vdW-DF2": 0.42, "RPBE": 1.44, "ωB97M-V": 0.24}, {"member": "HfF₄(100) with one added HfF₄ unit", "note": "F* + SiCl₄ → Cl* + SiFCl₃. Si goes to a terminal F of the same Hf atom. Its starting surface lies 0.1 eV above its lowest form. Its own record lists a doubt.", "r²SCAN+rVV10": 0.06, "HSE06-D3(BJ)": 0.12, "rev-vdW-DF2": 0.24, "RPBE": 1.11, "ωB97M-V": 0.08}, {"member": "amorphous HfF₄", "note": "F* + SiCl₄ → Cl* + SiFCl₃. Si goes to a terminal F of the same Hf atom. Its own record lists a doubt.", "r²SCAN+rVV10": 0.09, "HSE06-D3(BJ)": 0.15, "rev-vdW-DF2": 0.31, "RPBE": 1.35, "ωB97M-V": 0.13}], "agreement": {"margin": 0.03, "all methods but RPBE": {"on_each_member's_sign": {"agree": 3, "disagree": 0}, "on_each_pair's_order": {"agree": 2, "disagree": 0, "too_close_to_tell": 1}}, "all methods": {"on_each_member's_sign": {"agree": 3, "disagree": 0}, "on_each_pair's_order": {"agree": 2, "disagree": 0, "too_close_to_tell": 1}}, "HSE06-D3(BJ) against r²SCAN+rVV10": {"on_each_member's_sign": {"agree": 3, "disagree": 0}, "on_each_pair's_order": {"agree": 2, "disagree": 0, "too_close_to_tell": 1}, "mean_difference": 0.05, "mean_absolute_difference_as_percent_of_the_mean_size": 38.5, "mean_absolute_difference_in_changes_between_members_as_percent_of_their_mean_size": 16.7}, "rev-vdW-DF2 against r²SCAN+rVV10": {"on_each_member's_sign": {"agree": 3, "disagree": 0}, "on_each_pair's_order": {"agree": 2, "disagree": 0, "too_close_to_tell": 1}, "mean_difference": 0.193, "mean_absolute_difference_as_percent_of_the_mean_size": 148.7, "mean_absolute_difference_in_changes_between_members_as_percent_of_their_mean_size": 22.2}, "ωB97M-V against r²SCAN+rVV10": {"on_each_member's_sign": {"agree": 3, "disagree": 0}, "on_each_pair's_order": {"agree": 2, "disagree": 0, "too_close_to_tell": 1}, "mean_difference": 0.02, "mean_absolute_difference_as_percent_of_the_mean_size": 15.4, "mean_absolute_difference_in_changes_between_members_as_percent_of_their_mean_size": 22.2}, "RPBE against r²SCAN+rVV10": {"on_each_member's_sign": {"agree": 3, "disagree": 0}, "on_each_pair's_order": {"agree": 2, "disagree": 0, "too_close_to_tell": 1}, "mean_difference": 1.17, "mean_absolute_difference_as_percent_of_the_mean_size": 900.0, "mean_absolute_difference_in_changes_between_members_as_percent_of_their_mean_size": 116.7}}}, {"quantity": "the adsorption energy, in eV", "methods_and_checks": ["A model of a step in thermal atomic layer etching. Materials and reagents are varied systematically, so this pair needn't be a known or workable etch. A star marks what is bound to the surface. Each gas is the one written molecule, though some would condense or form dimers, as those of Al and Ga do strongly. Plane-wave PAW DFT on slabs in the DFT code, with no zero-point terms. A learned potential proposed the structures, r²SCAN+rVV10 converged them, and any other method is a single point on those. This sort missed our check against the temperatures at which chlorosilanes begin to exchange Cl for F on fluoride powders, which tests only an order. Over 14 cases, the path's highest point over the free reagent in r²SCAN+rVV10 put 16 of 22 like pairs (73%) in the measured order, where the mark was 75% and chance gives 50%. No other reagent or sort of surface was tested. Si(CH₃)₄, which doesn't react, lay above SiCl₄ on 5 of the 5 fluorides that have both values, where the mark was 5 of 6. No single step's measured barrier was found. RPBE has no dispersion term, so can put a state that dispersion binds, as it does a large adsorbed molecule, far too high. The methods' agreement is therefore also counted without it. A search with twice the effort and another seed led DFT to a highest saddle or a product over 0.1 eV lower in 8 of 28 repeated cases (by up to 1.19 eV), and to another sort of outcome in 3. On bare oxides alone, it found a lower one in 4 of 7. "], "members": [{"member": "HfF₄(100)", "note": "F* + SiCl₄ → Cl* + SiFCl₃.", "r²SCAN+rVV10": -0.6, "HSE06-D3(BJ)": -0.57, "rev-vdW-DF2": -0.38, "RPBE": 0.64, "ωB97M-V": -0.62}, {"member": "HfF₄(100) with one added HfF₄ unit", "note": "F* + SiCl₄ → Cl* + SiFCl₃. Its starting surface lies 0.1 eV above its lowest form. Its own record lists a doubt.", "r²SCAN+rVV10": -0.61, "HSE06-D3(BJ)": -0.56, "rev-vdW-DF2": -0.38, "RPBE": 0.74, "ωB97M-V": -0.65}, {"member": "amorphous HfF₄", "note": "F* + SiCl₄ → Cl* + SiFCl₃. Its own record lists a doubt.", "r²SCAN+rVV10": -0.52, "HSE06-D3(BJ)": -0.57, "rev-vdW-DF2": -0.4, "RPBE": 0.32, "ωB97M-V": -0.54}], "agreement": {"margin": 0.03, "all methods but RPBE": {"on_each_member's_sign": {"agree": 3, "disagree": 0}, "on_each_pair's_order": {"agree": 0, "disagree": 0, "too_close_to_tell": 3}}, "all methods": {"on_each_member's_sign": {"agree": 0, "disagree": 3}, "on_each_pair's_order": {"agree": 0, "disagree": 2, "too_close_to_tell": 1}}, "HSE06-D3(BJ) against r²SCAN+rVV10": {"on_each_member's_sign": {"agree": 3, "disagree": 0}, "on_each_pair's_order": {"agree": 0, "disagree": 0, "too_close_to_tell": 3}, "mean_difference": 0.01, "mean_absolute_difference_as_percent_of_the_mean_size": 7.5, "mean_absolute_difference_in_changes_between_members_as_percent_of_their_mean_size": 111.1}, "rev-vdW-DF2 against r²SCAN+rVV10": {"on_each_member's_sign": {"agree": 3, "disagree": 0}, "on_each_pair's_order": {"agree": 0, "disagree": 0, "too_close_to_tell": 3}, "mean_difference": 0.19, "mean_absolute_difference_as_percent_of_the_mean_size": 32.9, "mean_absolute_difference_in_changes_between_members_as_percent_of_their_mean_size": 122.2}, "ωB97M-V against r²SCAN+rVV10": {"on_each_member's_sign": {"agree": 3, "disagree": 0}, "on_each_pair's_order": {"agree": 2, "disagree": 0, "too_close_to_tell": 1}, "mean_difference": -0.0267, "mean_absolute_difference_as_percent_of_the_mean_size": 4.6, "mean_absolute_difference_in_changes_between_members_as_percent_of_their_mean_size": 22.2}, "RPBE against r²SCAN+rVV10": {"on_each_member's_sign": {"agree": 0, "disagree": 3}, "on_each_pair's_order": {"agree": 0, "disagree": 2, "too_close_to_tell": 1}, "mean_difference": 1.14, "mean_absolute_difference_as_percent_of_the_mean_size": 198.3, "mean_absolute_difference_in_changes_between_members_as_percent_of_their_mean_size": 566.7}}}, {"quantity": "the reaction energy, in eV", "methods_and_checks": ["A model of a step in thermal atomic layer etching. Materials and reagents are varied systematically, so this pair needn't be a known or workable etch. A star marks what is bound to the surface. Each gas is the one written molecule, though some would condense or form dimers, as those of Al and Ga do strongly. Plane-wave PAW DFT on slabs in the DFT code, with no zero-point terms. A learned potential proposed the structures, r²SCAN+rVV10 converged them, and any other method is a single point on those. This sort missed our check against the temperatures at which chlorosilanes begin to exchange Cl for F on fluoride powders, which tests only an order. Over 14 cases, the path's highest point over the free reagent in r²SCAN+rVV10 put 16 of 22 like pairs (73%) in the measured order, where the mark was 75% and chance gives 50%. No other reagent or sort of surface was tested. Si(CH₃)₄, which doesn't react, lay above SiCl₄ on 5 of the 5 fluorides that have both values, where the mark was 5 of 6. No single step's measured barrier was found. RPBE has no dispersion term, so can put a state that dispersion binds, as it does a large adsorbed molecule, far too high. The methods' agreement is therefore also counted without it. A search with twice the effort and another seed led DFT to a highest saddle or a product over 0.1 eV lower in 8 of 28 repeated cases (by up to 1.19 eV), and to another sort of outcome in 3. On bare oxides alone, it found a lower one in 4 of 7. "], "members": [{"member": "HfF₄(100)", "note": "F* + SiCl₄ → Cl* + SiFCl₃.", "r²SCAN+rVV10": -0.3, "HSE06-D3(BJ)": -0.29, "rev-vdW-DF2": -0.23, "RPBE": -0.1, "ωB97M-V": -0.3}, {"member": "HfF₄(100) with one added HfF₄ unit", "note": "F* + SiCl₄ → Cl* + SiFCl₃. The surfaces before and after are each in the lowest form that was found with the ligand on that atom, and not the path's own. Any moves count from a rebuilt surface, 0.09 eV below the prepared one in r²SCAN+rVV10, in which the Hf atom has 6 F as neighbours. r²SCAN+rVV10 chose those forms, and in rev-vdW-DF2, RPBE and HSE06-D3(BJ) the path's own starting surface is lower, and in RPBE the path's own product is lower. Its own record lists a doubt.", "r²SCAN+rVV10": -0.32, "rev-vdW-DF2": -0.23, "RPBE": -0.17, "HSE06-D3(BJ)": -0.29, "ωB97M-V": -0.3}, {"member": "amorphous HfF₄", "note": "F* + SiCl₄ → Cl* + SiFCl₃. Its own record lists a doubt.", "r²SCAN+rVV10": -0.36, "HSE06-D3(BJ)": -0.33, "rev-vdW-DF2": -0.26, "RPBE": -0.13, "ωB97M-V": -0.35}], "agreement": {"margin": 0.03, "all methods but RPBE": {"on_each_member's_sign": {"agree": 3, "disagree": 0}, "on_each_pair's_order": {"agree": 0, "disagree": 0, "too_close_to_tell": 3}}, "all methods": {"on_each_member's_sign": {"agree": 3, "disagree": 0}, "on_each_pair's_order": {"agree": 0, "disagree": 1, "too_close_to_tell": 2}}, "HSE06-D3(BJ) against r²SCAN+rVV10": {"on_each_member's_sign": {"agree": 3, "disagree": 0}, "on_each_pair's_order": {"agree": 2, "disagree": 0, "too_close_to_tell": 1}, "mean_difference": 0.0233, "mean_absolute_difference_as_percent_of_the_mean_size": 7.1, "mean_absolute_difference_in_changes_between_members_as_percent_of_their_mean_size": 33.3}, "rev-vdW-DF2 against r²SCAN+rVV10": {"on_each_member's_sign": {"agree": 3, "disagree": 0}, "on_each_pair's_order": {"agree": 0, "disagree": 0, "too_close_to_tell": 3}, "mean_difference": 0.0867, "mean_absolute_difference_as_percent_of_the_mean_size": 26.5, "mean_absolute_difference_in_changes_between_members_as_percent_of_their_mean_size": 50.0}, "ωB97M-V against r²SCAN+rVV10": {"on_each_member's_sign": {"agree": 3, "disagree": 0}, "on_each_pair's_order": {"agree": 2, "disagree": 0, "too_close_to_tell": 1}, "mean_difference": 0.01, "mean_absolute_difference_as_percent_of_the_mean_size": 3.1, "mean_absolute_difference_in_changes_between_members_as_percent_of_their_mean_size": 33.3}, "RPBE against r²SCAN+rVV10": {"on_each_member's_sign": {"agree": 3, "disagree": 0}, "on_each_pair's_order": {"agree": 0, "disagree": 1, "too_close_to_tell": 2}, "mean_difference": 0.193, "mean_absolute_difference_as_percent_of_the_mean_size": 59.2, "mean_absolute_difference_in_changes_between_members_as_percent_of_their_mean_size": 133.3}}}]}